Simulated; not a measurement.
{"formula": "PdCu3Zn4", "space_group": "P4/mmm", "property": "orbital make-up of the electronic states", "method": {"name": "r²SCAN, with Löwdin's projections of the states", "program": "our DFT code", "known_error": "In our tests on 61 crystals, our DFT code and VASP agreed within 0.05 eV on a centre and 1 point on a share nine times in ten, but another choice of orbitals often changes a share by 10 to 60% of itself, and typically moves a centre by 0.1 eV, or by 0.3 for an early metal's d and 0.7 for a metal's p."}, "notes": ["Our DFT code projects the states on free atoms' orbitals, made orthogonal by Löwdin's method, and our own script averages over energy, so counts and shares are approximate.", "A shell's centre is the mean energy of the middle 80% of its filled states, over all its element's atoms, and its marks are the means around their 10% and 90% points. Its count includes its share of the bonds, so a formally empty shell has one too.", "In our tests against measurement (in arXiv:1505.05245 and arXiv:2007.11150), r²SCAN put the d states of Zn and Cd 1.6 to 3.2 eV too high.", "Energies are from the Fermi level, and states are counted down to −12 eV, or −17 for Zn 3d. A shell may have gaps between its marks, so its centre is a mean and needn't be a level. Weight in a distant band can pull a mark far out, and the centre too.", "Densities of states are of both spins, and are converged to about 5%, except beside narrow peaks and in dips. Those at the Fermi level are averaged over about 0.1 eV, so beside a steep edge they take in its tail."], "caution": "Some of these results are doubtful; see the notes after them.", "structure": {"cell": {"a": 4.14, "c": 6.012}, "sites": [["Pd", "1a", 0, 0, 0], ["Cu", "1b", 0, 0, 0.5], ["Cu", "1c", 0.5, 0.5, 0], ["Cu", "1d", 0.5, 0.5, 0.5], ["Zn", "4i", 0, 0.5, 0.2578]], "relaxed_in": "r²SCAN", "starting_structure": "a calculated one from the Alexandria database"}, "values": {"filled_shells": {"Pd 4d": {"electrons_per_atom": 9.6, "centre_eV": -3.49, "lower_mark_eV": -5.8, "upper_mark_eV": -2.0}, "Cu 3d": {"electrons_per_atom": 9.8, "centre_eV": -3.32, "lower_mark_eV": -4.5, "upper_mark_eV": -2.5}, "Zn 3d": {"electrons_per_atom": 10.0, "centre_eV": -7.65, "lower_mark_eV": -8.1, "upper_mark_eV": -7.0}}, "states_at_the_fermi_level_per_eV_per_atom": 0.27, "mean_states_per_eV_per_atom_in_ranges_from_the_fermi_level": {"−1.5 to 0 eV": 0.32, "−0.3 to 0 eV": 0.29, "0 to 0.3 eV": 0.25, "0 to 1.5 eV": 0.22}, "shares_at_the_fermi_level_percent": {"Cu 3d": 10, "Pd 4d": 9, "Zn 3d": 1, "the rest": 79}, "states_at_the_fermi_level_per_eV_per_atom_of_its_element": {"Pd 4d": 0.19, "Cu 3d": 0.075, "Zn 3d": 0.008}}, "ground_state": {"method": "r²SCAN", "program": "our DFT code", "energy_above_hull_meV_per_atom": 15, "magnetic_order": "none"}, "notes_on_the_results": {"notes": ["Within 1.5 eV of the Fermi level the density of states, per eV and atom and averaged over about 0.1 eV, is highest (0.39) at the lower end of that range. Within 1.5 eV of the Fermi level it is lowest (0.17) at the upper end of that range.", "The rest of the states lies in shells that aren't named, such as most elements' outer s, or in no orbital, as between the atoms. At the Fermi level it is so large that the named shells are a poor description. Most metals' empty p shells aren't projected on, so their neighbours' counts and shares take in part of that weight.", "The remaining notes are on the crystal's structure and ground state.", "The crystal's relaxation moved far from the starting structure.", "The crystal's relaxation began in space group Pmma with 16 atoms in the primitive cell, and ended within 0.03 Å of the higher symmetry of space group P4/mmm."]}, "run_times": {"this_property": ["Our DFT code, r²SCAN single point with density of states (8 atoms, 486 k-points, 2,816-point k-mesh for the density of states): 67 s on 4 vCPUs (Intel Xeon)."]}}